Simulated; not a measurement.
{"formula": "Pd2AgSe", "space_group": "Cmcm", "property": "optical response and colour of a metal", "method": {"name": "r²SCAN", "program": "dft", "known_error": "In our tests on 21 metals, its reflectance near 633 nm missed the measured one by 4 percentage points in the median, but by 19 to 28 in copper, TiN and AuAl₂, and in an earlier test by 38 in VN."}, "notes": ["The spectrum is that of independent particles, without local fields or spin–orbit coupling. The free electrons' damping isn't calculated, but taken as 0.1 eV. The transitions between bands are smeared by 0.1 eV, and their lifetimes, which would smooth peaks and dips, are left out.", "A reflectance is a flat surface's at normal incidence, and the colour is that of its mirror reflection in daylight. They and ε are means over polarisations. The film is free-standing and has that mean ε, and the sunlight is AM1.5G. The sphere is far smaller than the wavelength, and a value for a range is a mean over photon energy.", "r²SCAN puts the filled d bands of Ag too high, so any transitions from them begin too low, in a true metal by some tenths of an eV.", "The lowest plasmon is taken as the first energy at which ε₁ rises through zero with an ε₂ under 2, or under 5 if that zero is sharp."], "values": {"unscreened_plasma_energy_of_free_electrons_eV": 4.72, "least_unscreened_plasma_energy_over_polarisations_eV": 4.29, "polarisation_of_plasmon_and_onset": "along c", "lowest_plasmon_eV": null, "interband_onset_eV": null, "reflectance_percent": {"450 nm": 53, "550 nm": 52, "633 nm": 53, "650 nm": 54}, "permittivity_at_633_nm": {"ε1": -3.1, "ε2": 14}, "interband_ε2": {"0.5 eV": 66, "0.75 eV": 46, "1 eV": 36, "1.25 eV": 23, "1.5 eV": 16, "2 eV": 14, "3 eV": 9.1, "5 eV": 5.1}, "plasmonic_quality_−ε1/ε2_at_633_nm": 0.22, "colour_CIELAB": {"L*": 77, "a*": 0, "b*": 0, "C*": 0}, "sunlight_absorbed_by_an_opaque_piece_percent": 37, "daylight_through_a_10_nm_film_percent": 30, "width_of_hyperbolic_range_eV": 0.0, "absorption_of_a_small_sphere_in_water_um2_per_um3": {"400 to 700 nm": 22, "700 to 1350 nm": 6.1}, "mean_interband_ε2_from_800_to_2500_nm": 35}, "structure": {"cell": {"a": 3.655, "b": 12.866, "c": 5.86}, "sites": [["Pd", "8f", 0, 0.1231, 0.0092], ["Ag", "4c", 0, 0.4849, 0.25], ["Se", "4c", 0, 0.7144, 0.25]], "relaxed_in": "r²SCAN", "starting_structure": "a calculated one from the Alexandria database"}, "ground_state": {"method": "r²SCAN", "program": "dft", "energy_above_hull_meV_per_atom": 106, "magnetic_order": "none"}, "notes_on_the_results": {"notes": ["The free electrons' plasma energy is 4.72 eV (4.8 along a, 4.3 along b and 5.0 along c). The plasmon is given for light polarised along c, where the crystal conducts best. That polarisation's ε₁ first rises through zero at 2.23 eV, but with an ε₂ of 12 that is too damped to count as a plasmon. That polarisation has no plasmon up to 24 eV.", "For light polarised along c, the ε₂ of the transitions between bands is already over 1 at 0.3 eV, the lowest energy that is looked at, so no onset is given.", "At 633 nm, depending on the polarisation, it reflects 51% along a, 56% along b and 52% along c, a contrast of 4 points by the unrounded values.", "The absorption of a small sphere of it in water has no strong, clear peak between 0.5 and 5 eV, but rises to 76 μm² per μm³ by 5 eV. The sphere's plasmon needs ε₁ near −3.5 and a small ε₂.", "From 5.79 eV to 7.19 eV, ε₁ is negative for one polarisation and positive for another, and that is the widest of several such stretches. But to count as hyperbolic it has to be larger in size than ε₂ in both, and no such range is 0.05 eV wide. Within that stretch it comes nearest at 6.76 eV, where ε is −0.46 + 3.4i along a, 0.11 + 3.6i along b and 0.40 + 4.4i along c."]}, "run_times": {"this_property": ["r²SCAN single point with independent-particle optics (8 atoms, 480 k-points, 240-point k-mesh for the optics, 135 bands, k·p interpolation between the k-points): 2.1 min on 4 vCPUs (Intel Xeon)."]}}